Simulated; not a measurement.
{"formula": "C6H10FNO4", "space_group": "P-1", "property": "orbital make-up of the electronic states", "method": {"name": "r²SCAN+rVV10, with Löwdin's projections of the states", "program": "our DFT code", "known_error": "In our tests on 61 crystals, our DFT code and VASP agreed within 0.05 eV on a centre and 1 point on a share nine times in ten, but another choice of orbitals often changes a share by 10 to 60% of itself, and typically moves a centre by 0.1 eV, or by 0.3 for an early metal's d and 0.7 for a metal's p."}, "notes": ["Our DFT code projects the states on free atoms' orbitals, made orthogonal by Löwdin's method, and our own script averages over energy, so counts and shares are approximate.", "A shell's centre is the mean energy of the middle 80% of its filled states, over all its element's atoms, and its marks are the means around their 10% and 90% points. Its count includes its share of the bonds, so a formally empty shell has one too.", "What a shell has below the lowest energy that is counted, as in the 2s bands of N, O and F, is left out, so its count can be short.", "Energies are from the valence-band top, and states are counted down to −12 eV. A shell may have gaps between its marks, so its centre is a mean and needn't be a level. Weight in a distant band can pull a mark far out, and the centre too.", "The shares of the highest filled and the lowest empty state are means over any states that are degenerate with them. Those within 0.3 eV can differ, since a flatter band nearby can outweigh that state.", "The rest of the states lies in shells that aren't named, such as most elements' outer s, or in no orbital, as between the atoms.", "The remaining notes are on the crystal's structure and ground state.", "In a crystal of molecules, the gap in r²SCAN+rVV10 was typically 35 to 45% narrower than by G₀W₀ in our tests."], "values": {"filled_shells": {"C 2p": {"electrons_per_atom": 2.5, "centre_eV": -4.74, "lower_mark_eV": -8.6, "upper_mark_eV": -1.9}, "H 1s": {"electrons_per_atom": 0.6, "centre_eV": -4.98, "lower_mark_eV": -9.5, "upper_mark_eV": -1.7}, "O 2p": {"electrons_per_atom": 4.6, "centre_eV": -3.12, "lower_mark_eV": -6.9, "upper_mark_eV": -0.4}, "N 2p": {"electrons_per_atom": 3.8, "centre_eV": -4.63, "lower_mark_eV": -9.7, "upper_mark_eV": -0.1}, "F 2p": {"electrons_per_atom": 5.3, "centre_eV": -4.54, "lower_mark_eV": -8.1, "upper_mark_eV": -2.3}}, "shares_within_0.3_eV_of_the_valence_band_top_percent": {"O 2p": 49, "N 2p": 27, "C 2p": 12, "H 1s": 7, "F 2p": 2, "the rest": 2}, "shares_within_0.3_eV_of_the_conduction_band_bottom_percent": {"C 2p": 52, "O 2p": 29, "N 2p": 8, "H 1s": 2, "F 2p": 1, "the rest": 8}, "shares_of_the_highest_filled_state_percent": {"O 2p": 38, "N 2p": 37, "C 2p": 12, "H 1s": 11, "F 2p": 1, "the rest": 2}, "shares_of_the_lowest_empty_state_percent": {"C 2p": 53, "O 2p": 30, "N 2p": 6, "H 1s": 2, "F 2p": 1, "the rest": 7}}, "structure": {"cell": {"a": 6.412, "b": 6.501, "c": 9.544, "alpha": 99.09, "beta": 100.34, "gamma": 100.61}, "sites": [["C", "2i", 0.069, 0.0469, 0.2753], ["C", "2i", 0.19, 0.6254, 0.8877], ["C", "2i", 0.2685, 0.7945, 0.334], ["C", "2i", 0.3012, 0.1334, 0.2598], ["C", "2i", 0.4072, 0.9421, 0.259], ["C", "2i", 0.4101, 0.8247, 0.1083], ["H", "2i", 0.0382, 0.2273, 0.6253], ["H", "2i", 0.0113, 0.1628, 0.3454], ["H", "2i", 0.0462, 0.0031, 0.8293], ["H", "2i", 0.0171, 0.5788, 0.8404], ["H", "2i", 0.2456, 0.5003, 0.5146], ["H", "2i", 0.2737, 0.7256, 0.825], ["H", "2i", 0.2596, 0.4858, 0.8948], ["H", "2i", 0.3079, 0.2052, 0.1647], ["H", "2i", 0.3903, 0.3894, 0.611], ["H", "2i", 0.3898, 0.2509, 0.3566], ["O", "2i", 0.2083, 0.7453, 0.0328], ["O", "2i", 0.2452, 0.419, 0.5922], ["O", "2i", 0.325, 0.6382, 0.3761], ["O", "2i", 0.4266, 0.1928, 0.9343], ["N", "2i", 0.0877, 0.8616, 0.3412], ["F", "2i", 0.3806, 0.0036, 0.6616]], "relaxed_in": "r²SCAN+rVV10", "starting_structure": "a measured one from the Crystallography Open Database"}, "ground_state": {"method": "r²SCAN+rVV10", "program": "our DFT code", "energy_above_hull_meV_per_atom": 204, "magnetic_order": "none"}, "notes_on_the_results": {"notes": ["The remaining notes are on the crystal's structure and ground state.", "Its volume ends 6% smaller than in the measured structure from which it began. The calculation leaves out thermal and zero-point expansion."]}, "run_times": {"this_property": ["Our DFT code, r²SCAN+rVV10 single point with density of states (44 atoms, 48 k-points, 486-point k-mesh for the density of states): 75 s on 16 vCPUs (AMD EPYC)."]}}